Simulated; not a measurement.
{"formula": "C7H10Al3FNO12P3", "space_group": "P-1", "property": "Bader charges", "method": {"name": "r²SCAN+rVV10, with Bader's analysis of the density", "program": "our DFT code", "known_error": "In our tests on over 100 crystals, our DFT code's and VASP's mean charges of an element differed by 0.01 e in the median, and by about 0.3 e at most, in perchlorates, where our DFT code's match a calculation with all the electrons."}, "notes": ["Sites are numbered by element in the order of the structure's list, and are given only where an element's atoms differ by 0.05 e or more.", "A Bader charge is not an oxidation state: in a salt it's usually smaller, and in an alloy it also counts how the atoms share the space.", "Our own script averages the atoms' charges, and gives any maximum of the density on a bond between two like atoms of a non-metal or metalloid to those atoms.", "The remaining notes are on the crystal's structure and ground state.", "The gap in r²SCAN+rVV10 is typically 20 to 30% too narrow, by our tests."], "values": {"mean_charges_e": {"N": -1.33, "H": 0.09, "Al": 2.61, "C": 0.19, "P": 3.92, "O": -1.63, "F": -0.91}, "charges_of_unlike_sites_e": {"H1": 0.14, "H2": 0.09, "H3": 0.02, "H4": 0.07, "H5": 0.1, "H6": 0.02, "H7": 0.12, "H8": 0.11, "H9": 0.16, "H10": 0.13, "C1": -0.02, "C2": 0.47, "C3": 0.28, "C4": 0.03, "C5": 0.01, "C6": 0.47, "C7": 0.05}, "mean_basin_volumes_Å3": {"N": 11.2, "H": 6.0, "Al": 3.4, "C": 10.1, "P": 2.7, "O": 17.1, "F": 12.3}}, "structure": {"cell": {"a": 9.127, "b": 9.265, "c": 9.326, "alpha": 77.93, "beta": 88.15, "gamma": 87.01}, "sites": [["N", "2i", 0.1557, 0.1174, 0.2872], ["H", "2i", 0.0147, 0.7273, 0.7645], ["H", "2i", 0.0354, 0.0973, 0.1074], ["H", "2i", 0.0495, 0.8417, 0.3757], ["H", "2i", 0.0679, 0.1418, 0.7755], ["H", "2i", 0.0656, 0.425, 0.4084], ["H", "2i", 0.095, 0.0186, 0.6566], ["H", "2i", 0.1834, 0.9656, 0.1517], ["H", "2i", 0.2819, 0.3293, 0.5671], ["H", "2i", 0.3294, 0.9665, 0.345], ["H", "2i", 0.4169, 0.0999, 0.5338], ["Al", "2i", 0.1645, 0.6328, 0.0703], ["Al", "2i", 0.3696, 0.6039, 0.6609], ["Al", "2i", 0.4375, 0.1312, 0.9062], ["C", "2i", 0.0111, 0.0802, 0.7083], ["C", "2i", 0.0818, 0.2433, 0.3018], ["C", "2i", 0.0924, 0.0235, 0.1965], ["C", "2i", 0.127, 0.3241, 0.3993], ["C", "2i", 0.248, 0.2721, 0.4848], ["C", "2i", 0.2761, 0.0675, 0.3658], ["C", "2i", 0.3238, 0.1431, 0.4667], ["P", "2i", 0.189, 0.3909, 0.8957], ["P", "2i", 0.3496, 0.8316, 0.8609], ["P", "2i", 0.3827, 0.6418, 0.321], ["O", "2i", 0.0231, 0.3726, 0.8946], ["O", "2i", 0.1951, 0.7818, 0.9244], ["O", "2i", 0.224, 0.4665, 0.0219], ["O", "2i", 0.2299, 0.4936, 0.7486], ["O", "2i", 0.2452, 0.6561, 0.2286], ["O", "2i", 0.2668, 0.2417, 0.9128], ["O", "2i", 0.3257, 0.6485, 0.4764], ["O", "2i", 0.3488, 0.9985, 0.8131], ["O", "2i", 0.3754, 0.7668, 0.7218], ["O", "2i", 0.46, 0.4904, 0.3219], ["O", "2i", 0.4623, 0.7653, 0.9767], ["O", "2i", 0.4871, 0.7647, 0.2691], ["F", "2i", 0.3957, 0.9993, 0.0807]], "relaxed_in": "r²SCAN+rVV10", "starting_structure": "a measured one from the Crystallography Open Database"}, "ground_state": {"method": "r²SCAN+rVV10", "program": "our DFT code", "energy_above_hull_meV_per_atom": 82, "magnetic_order": "none"}, "run_times": {"this_property": ["Our DFT code, r²SCAN+rVV10 single point with Bader charges (74 atoms, 60 k-points): 64 s on 16 vCPUs (AMD EPYC)."]}}